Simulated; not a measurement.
{"formula": "Na2Cu(CO3)2", "space_group": "P2_1/c", "property": "band gap and magnetic moments under pressure", "method": {"name": "r²SCAN, from cells of slightly less and more volume with the shape and atoms relaxed, at 0 K", "program": "dft", "known_error": "In our tests of r²SCAN on nine mostly stiff crystals without moments, the gap's dE/d ln V was on average 1.0 eV from the measured one and its dE/dP 7 meV per GPa, though a soft crystal's error per GPa can be many times that, and those tests say nothing of a magnet's slopes."}, "notes": ["The remaining notes are on the crystal's structure and ground state.", "r²SCAN can choose the wrong magnetic order, or give one to a crystal that really has none."], "caution": "Some of these results are doubtful; see the notes after them.", "structure": {"cell": {"a": 5.638, "b": 8.072, "c": 6.148, "beta": 115.17}, "sites": [["Na", "4e", 0.3632, 0.0923, 0.684], ["Cu", "2a", 0, 0, 0], ["C", "4e", 0.1934, 0.7319, 0.8698], ["O", "4e", 0.0214, 0.2227, 0.1196], ["O", "4e", 0.2144, 0.5751, 0.8264], ["O", "4e", 0.3776, 0.6681, 0.4036]], "relaxed_in": "r²SCAN", "starting_structure": "a measured one from the Crystallography Open Database"}, "values": {"gap_slope_with_pressure_meV_per_GPa": 0.9, "gap_slope_with_log_volume_eV": -0.04, "least_direct_gap_slope_with_log_volume_eV": -1.27, "log_moment_slope_with_log_volume": 0.03, "hydrostatic_bulk_modulus_GPa": 48.8}, "ground_state": {"method": "r²SCAN", "program": "dft", "energy_above_hull_meV_per_atom": 0, "band_gap_eV": 1.53, "magnetic_order": "ferromagnetic", "kind_of_order_is_decided_in_this_method": false}, "notes_on_the_results": {"notes": ["With 2% less and more volume (steps of 0.02 in ln V), and the shape and atoms relaxed, in the same magnetic order, the pressure changes by +1.02 and −0.94 GPa, which is a bulk modulus of 48.8 GPa. Each 1% of volume changes a by 0.58%, b by −0.01% and c by 0.46%, and the angles too.", "The r²SCAN gap changes by 0 meV when squeezed and by −2 meV when stretched, so dE/d ln V is −0.04 eV and dE/dP is 0.9 meV per GPa. The two sides differ, so that slope is rough.", "The least direct gap changes by +26 meV when squeezed and by −24 meV when stretched, so its dE/d ln V is −1.27 eV and its dE/dP is 25.9 meV per GPa.", "The integral of the spin density's size, which is 0.10 μB per atom, changes by −0.06% when squeezed and by +0.06% when stretched, so d ln m/d ln V is 0.03. The net moment doesn't change.", "A slope of under 1 eV in the volume is within the method's error, so even its sign is unsure.", "The remaining notes are on the crystal's structure and ground state.", "The magnetic order is undecided, since the lowest states are too close to rank with confidence.", "The gap depends on the order: in r²SCAN and on the same k-points, another state, with opposed spins and no net moment, has a gap that is 0.09 eV wider.", "Without a U, the gap in r²SCAN of a compound with moments on an open d shell can be several times too narrow."]}, "run_times": {"this_property": ["r²SCAN relaxation in a fixed cell, 9 runs (22 atoms, 168 k-points, spin-polarised): from 30 s (2 steps) to 61 s (6 steps) on 16 vCPUs (AMD EPYC), summing to 6.5 min.", "r²SCAN single point with band energies, 3 runs (22 atoms, 168 k-points, spin-polarised): from 22 s (bands at 63 k-points) to 24 s (bands at 69 k-points) on 16 vCPUs (AMD EPYC), summing to 69 s.", "Together these used 2.0 vCPU-hours."]}}